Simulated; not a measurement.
{"reaction": "Sc(OiPr)3 → ScH(OiPr)2 + Me2CO", "what": "β-Hydride elimination from OiPr in triisopropoxoscandium, in the gas", "ligands": {"OiPr": "isopropoxo"}, "about": "Each species is calculated as one uncharged molecule in vacuum, in its lowest form found, whatever its form in a real solid, liquid or vapour. Molecules are chosen to fill series, and some have never been made.", "series": ["β-Hydride elimination from OiPr in M(OiPr)3, in the gas", "β-Hydride elimination from X in ScX3, in the gas"], "method": {"program": "The DFT code, in Gaussian basis sets, with all electrons and scalar relativity (X2C).", "structures": "Shapes, conformers and spins were searched with the learned potential OrbMol-v2. The lowest few of each spin were then relaxed in PBE0-D3(BJ), which also gave the harmonic vibrations. That used x2c-TZVPPall on C and H, and the energies' basis on other atoms.", "energies": "Single points on those structures, each with a search for lower electronic states, in x2c-TZVPPall (quadruple zeta from K on) with added diffuse functions, and with no counterpoise correction. Open shells are unrestricted, and so is a singlet where that lowers it. Each species has the spin that is lowest in ωB97M-V, which is the main method. ωB97M(2) is a double hybrid.", "CCSD(T)": "On restricted Hartree–Fock orbitals, in x2c-TZVPPall, plus MP2's change on going to x2c-QZVPPall with added diffuse functions. Hf to Hg instead have cc-pwCVTZ-PP and cc-pwCVQZ-PP, with core potentials. The valence is correlated, with any shells just under it, and the rest is frozen. It isn't extrapolated to a complete basis.", "thermal_terms": "An ideal gas at 1 bar, of rigid rotors with PBE0-D3(BJ)'s unscaled harmonic vibrations. The entropy of modes under about 100 cm⁻¹ is damped by Grimme's formula. Only one conformer counts, so entropies and free energies of floppy molecules are rough. All the methods share these terms, and the spin–orbit shift.", "charges_and_bond_orders": "Intrinsic charges and spin populations come from the DFT code's own form of intrinsic atomic orbitals, and bond orders are Wiberg–Mayer indices in similar orbitals.", "spin_orbit_coupling": "Only degenerate radicals' first-order lowering is counted, from their PBE0 orbitals, or for a free atom from the DFT code's built-in PBE atom."}, "check_against_measurements": "This kind of step is unchecked, as the check had no such case. On 16 measured enthalpies of reductive elimination (of H2, CH4, SiH4 or a halogen, mostly from groups 13 and 14), ωB97M-V is off by a mean of 11 kJ/mol (3.7%), and passes the marks that were set beforehand.", "check_of_the_search": "Of 139 random reactions that were searched again, with 2.5 times the effort and other random starts, 0 of 263 species and 2 of 32 saddles came out over 4 kJ/mol lower. The largest fall in a barrier was 41 kJ/mol (13%). The reaction enthalpies moved by a mean of 0.1 kJ/mol (0.04%). That leaves out 1 whose repeat hadn't ended.", "products_less_reactants": {"enthalpy_at_298_K_kJ_per_mol": {"ωB97M-V": 222.8, "PBE0-D3(BJ)": 231.8, "r²SCAN-D4": 232.5, "ωB97M(2)": 230.7, "CCSD(T)": 237.6}, "agreement": "The 5 values agree on its sign. They span 15 kJ/mol, or 7% of ωB97M-V's.", "its_parts_kJ_per_mol": {"ωB97M-V electronic energy": 244.6, "spin–orbit shift": 0.0, "PBE0-D3(BJ) zero-point energy": -23.7, "heating to 298 K": 2.0}, "PBE0-D3(BJ)_entropy_at_298_K_J_per_mol_K": 174, "ωB97M-V_Gibbs_energy_at_1_bar_kJ_per_mol": {"298 K": 171, "500 K": 134, "700 K": 96}, "D3(BJ)_dispersion's_part_of_PBE0's_value_kJ_per_mol": 8.5}, "barrier": {"path": "One step, in the reactant's spin, in which a hydrogen moves from the ligand's β carbon to the centre, through a four-membered ring. No other mechanism was searched, and one may be faster.", "search": "It's the lowest found in 128 tries with the learned potential OrbMol-v2, refined in PBE0-D3(BJ). It was followed downhill to both sides in PBE0-D3(BJ) too. ", "check_against_measurements": "This reaction counts as unchecked, as the check had too few cases like it. A check on 9 measured activation energies (of β-hydride elimination from alkyls of B, Al and Ga, and of the decay of SiH4, Si2H6 and GeH4) missed its marks, as only 5 gave a saddle in PBE0. With ωB97M-V added for such saddles, 9 of the same cases give one, and ωB97M-V is off by a mean of 10 kJ/mol (6.3%), and most on Si2H6, whose saddle lies under its products. Its changes between like molecules are 83% off, and too few are clear for a verdict.", "notes": ["In enthalpy the saddle lies below the separate products, so parting those takes more than this barrier."], "from_the_separate_reactants_to_the_saddle_without_tunnelling": {"enthalpy_at_298_K_kJ_per_mol": {"ωB97M-V": 115.9, "PBE0-D3(BJ)": 125.0, "r²SCAN-D4": 119.6, "ωB97M(2)": 123.1, "CCSD(T)": 125.0}, "agreement": "The 5 values agree on its sign. They span 9 kJ/mol, or 8% of ωB97M-V's.", "its_parts_kJ_per_mol": {"ωB97M-V electronic energy": 134.8, "spin–orbit shift": 0.0, "PBE0-D3(BJ) zero-point energy": -18.5, "heating to 298 K": -0.4}, "PBE0-D3(BJ)_entropy_at_298_K_J_per_mol_K": -22, "ωB97M-V_Gibbs_energy_at_1_bar_kJ_per_mol": {"298 K": 122, "500 K": 127, "700 K": 130}, "D3(BJ)_dispersion's_part_of_PBE0's_value_kJ_per_mol": -4.6}, "saddle_in_PBE0-D3(BJ)": {"imaginary_wavenumber_cm⁻¹": 79, "breaking": [{"bond": "C–H", "length_Å": 2.584, "order": 0.05}, {"bond": "Sc–O", "length_Å": 2.152, "order": 0.33}], "forming": [{"bond": "Sc–H", "length_Å": 1.891, "order": 0.67}], "moving_hydrogen's_intrinsic_charge_e": -0.48, "centre's_intrinsic_charge_e": 1.26, "atoms_Å": "Sc 0.000 0.000 0.000; C -2.993 1.992 1.491; C -2.996 0.519 1.119; C -3.449 -0.351 2.279; O -1.731 0.125 0.697; H -2.307 2.164 2.324; H -2.661 2.596 0.644; H -3.989 2.328 1.787; H -3.704 0.376 0.288; H -3.455 -1.403 1.987; H -4.455 -0.081 2.608; H -2.765 -0.231 3.123; C 0.037 -2.974 1.681; C 0.880 -2.664 0.493; C 2.268 -3.198 0.461; O 0.423 -2.055 -0.480; H 0.612 -2.859 2.599; H -0.262 -4.026 1.605; H -0.853 -2.349 1.709; H 1.237 -0.273 1.404; H 2.301 -4.224 0.831; H 2.860 -2.584 1.145; H 2.687 -3.127 -0.539; C 0.489 1.722 -3.632; C 0.632 2.263 -2.220; C -0.418 3.318 -1.915; O 0.556 1.223 -1.300; H 1.245 0.960 -3.825; H -0.497 1.269 -3.761; H 0.601 2.517 -4.373; H 1.625 2.730 -2.131; H -0.343 4.162 -2.604; H -1.418 2.886 -2.005; H -0.297 3.692 -0.897"}}, "rates": {"method": "Transition-state theory for this one path, with no tunnelling or recrossing. It's capped where the step or its reverse would outrun the collisions of hard spheres 5 Å across. It's the forward rate alone, in the high-pressure limit, so a small molecule at a reactor's pressure can be far slower, and a surface far faster. The rates aren't checked against measurements, and an error of 10 kJ/mol changes one 8-fold at 300 °C. The methods share their entropies, whose error can be tenfold too, and isn't in the spread.", "200 °C": {"log10_of_the_rate_per_s": {"ωB97M-V": -5.5, "PBE0-D3(BJ)": -6.5, "r²SCAN-D4": -6.6, "ωB97M(2)": -6.4, "CCSD(T)": -7.2}, "spread_across_methods_in_powers_of_ten": 1.6, "in_ωB97M-V": {"set_by": "the products' parting", "ΔH_kJ_per_mol": 223, "log10_of_the_prefactor_of_exp(−ΔH/RT)_per_s": 19.0}}, "300 °C": {"log10_of_the_rate_per_s": {"ωB97M-V": -1.2, "PBE0-D3(BJ)": -2.0, "r²SCAN-D4": -2.1, "ωB97M(2)": -1.9, "CCSD(T)": -2.5}, "spread_across_methods_in_powers_of_ten": 1.3, "in_ωB97M-V": {"set_by": "the products' parting", "ΔH_kJ_per_mol": 222, "log10_of_the_prefactor_of_exp(−ΔH/RT)_per_s": 19.0}}, "400 °C": {"log10_of_the_rate_per_s": {"ωB97M-V": 1.8, "PBE0-D3(BJ)": 1.1, "r²SCAN-D4": 1.1, "ωB97M(2)": 1.2, "CCSD(T)": 0.7}, "spread_across_methods_in_powers_of_ten": 1.1, "in_ωB97M-V": {"set_by": "the products' parting", "ΔH_kJ_per_mol": 221, "log10_of_the_prefactor_of_exp(−ΔH/RT)_per_s": 19.0}}}, "species": [{"species": "Sc(OiPr)3", "name": "triisopropoxoscandium", "formula": "C9H21O3Sc", "spin": "singlet", "starts_relaxed": {"by the learned potential": 48, "by DFT, until clearly higher": 2}, "in_PBE0-D3(BJ)": {"bonds_to_the_centre": [{"ligand": "OiPr", "count": 3, "distances_Å": {"Sc–O": 1.87}, "bond_order": 0.9, "relaxed_force_constant_N_per_m": 340, "ligand's_intrinsic_charge_e": -0.47}], "angles_degrees": {"O–Sc–O": [119, 120, 121]}, "centre's_charge_e": {"intrinsic": 1.41, "Bader": 2.1}, "dipole_moment_D": 0.18, "highest_filled_level_eV": -7.13, "orbital_gap_eV": 5.83, "zero_point_energy_kJ_per_mol": 769.5, "entropy_at_298_K_J_per_mol_K": 619, "strongest_harmonic_infrared_bands_[cm⁻¹,km/mol]": [[595, 296], [1050, 462], [1209, 1289], [2978, 171], [3126, 231]], "atoms_Å": "Sc 0.000 0.000 0.000; C -3.253 1.506 1.886; C -3.020 0.167 1.208; C -3.168 -0.991 2.180; O -1.758 0.144 0.621; H -2.532 1.646 2.696; H -3.131 2.320 1.171; H -4.258 1.563 2.309; H -3.771 0.050 0.414; H -2.995 -1.940 1.671; H -4.168 -1.011 2.620; H -2.437 -0.898 2.987; C 1.083 -2.852 2.544; C 1.785 -2.411 1.271; C 1.912 -3.551 0.276; O 1.103 -1.346 0.689; H 1.625 -3.663 3.033; H 0.073 -3.199 2.313; H 1.004 -2.019 3.244; H 2.798 -2.071 1.533; H 0.920 -3.924 0.006; H 2.486 -4.379 0.697; H 2.411 -3.210 -0.632; C 1.025 1.473 -3.623; C 1.015 2.129 -2.253; C 0.081 3.326 -2.212; O 0.652 1.200 -1.283; H 1.698 0.613 -3.628; H 0.020 1.127 -3.879; H 1.354 2.174 -4.393; H 2.035 2.478 -2.034; H 0.378 4.083 -2.942; H -0.941 3.011 -2.435; H 0.089 3.783 -1.221"}}, {"species": "ScH(OiPr)2", "name": "hydridodiisopropoxoscandium", "formula": "C6H15O2Sc", "spin": "singlet", "starts_relaxed": {"by the learned potential": 32, "by DFT, until clearly higher": 3}, "in_PBE0-D3(BJ)": {"bonds_to_the_centre": [{"ligand": "H", "count": 1, "distances_Å": {"Sc–H": 1.858}, "bond_order": 0.73, "relaxed_force_constant_N_per_m": 128, "ligand's_intrinsic_charge_e": -0.48}, {"ligand": "OiPr", "count": 2, "distances_Å": {"Sc–O": 1.855}, "bond_order": 0.95, "relaxed_force_constant_N_per_m": 350, "ligand's_intrinsic_charge_e": -0.43}], "angles_degrees": {"H–Sc–O": [118], "O–Sc–O": [123]}, "centre's_charge_e": {"intrinsic": 1.34, "Bader": 2.03}, "dipole_moment_D": 2.96, "highest_filled_level_eV": -6.83, "orbital_gap_eV": 5.31, "zero_point_energy_kJ_per_mol": 526.2, "entropy_at_298_K_J_per_mol_K": 497, "strongest_harmonic_infrared_bands_[cm⁻¹,km/mol]": [[630, 236], [1050, 285], [1200, 434], [1230, 308], [1509, 432]], "atoms_Å": "Sc 0.000 0.000 0.000; H 1.686 0.655 -0.425; C -3.557 -0.802 -1.334; C -2.421 -0.194 -2.136; C -2.074 -1.032 -3.352; O -1.291 -0.034 -1.331; H -3.783 -0.187 -0.461; H -3.279 -1.801 -0.987; H -4.462 -0.889 -1.938; H -2.733 0.802 -2.481; H -2.931 -1.120 -4.023; H -1.247 -0.581 -3.903; H -1.775 -2.037 -3.044; C -0.279 -2.467 3.177; C -0.801 -1.061 2.949; C -2.318 -1.011 2.963; O -0.311 -0.563 1.740; H -0.652 -3.138 2.399; H 0.812 -2.478 3.149; H -0.604 -2.851 4.146; H -0.423 -0.417 3.756; H -2.713 -1.360 3.919; H -2.722 -1.646 2.170; H -2.670 0.009 2.798"}}, {"species": "Me2CO", "name": "acetone", "formula": "C3H6O", "smiles": "CC(C)=O", "spin": "singlet"}], "run_times": ["search over shapes, conformers and spins, with the learned potential OrbMol-v2, 3 runs (10 to 34 atoms): 17 to 269 s each on 4 vCPUs (AMD EPYC, Intel Xeon).", "PBE0-D3(BJ) relaxations and vibrations, in the DFT code (34 atoms): 480 s on 16 vCPUs (AMD EPYC).", "single points in four functionals, with PBE0's charges and bond orders, in the DFT code, 2 runs (34 atoms): 255 to 434 s each on 16 vCPUs (Intel Xeon).", "PBE0-D3(BJ) relaxations and vibrations, in the DFT code (24 atoms): 389 s on 8 vCPUs (AMD EPYC).", "single points in four functionals, with PBE0's charges and bond orders, in the DFT code (24 atoms): 212 s on 8 vCPUs (AMD EPYC).", "PBE0-D3(BJ) relaxations and vibrations, in the DFT code (10 atoms): 15 s on 4 vCPUs (AMD EPYC).", "single points in four functionals, with PBE0's charges and bond orders, in the DFT code (10 atoms): 29 s on 4 vCPUs (AMD EPYC).", "CCSD(T) in a triple-zeta basis, and MP2 in a quadruple-zeta one, in the DFT code, 2 runs (34 atoms): 61 to 67 s each on one H100.", "CCSD(T) in a triple-zeta basis, and MP2 in a quadruple-zeta one, in the DFT code (24 atoms): 25 s on one H200.", "CCSD(T) in a triple-zeta basis, and MP2 in a quadruple-zeta one, in the DFT code (10 atoms): 11 s on 8 vCPUs (AMD EPYC).", "search for the saddle point, with the learned potential OrbMol-v2, 2 runs (34 atoms): 1,424 to 2,230 s each on 4 vCPUs (AMD EPYC).", "PBE0-D3(BJ) saddle search and vibrations, in the DFT code (34 atoms): 1,717 s on 16 vCPUs (Intel Xeon)."]}